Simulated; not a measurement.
{"formula": "Sr2Pt2Al", "space_group": "Fdd2", "property": "electric field gradients and quadrupole couplings", "method": {"name": "r²SCAN", "program": "dft", "known_error": "These runs use's own PAW data, which differ from the ground state's."}, "notes": ["The gradients are for atoms at rest. Vzz is the tensor's principal value of largest size. A coupling is the size of eQVzz/h, for the isotope's tabulated quadrupole moment Q (Stone, IAEA, INDC(NDS)-0833, 2021).", "Spin–orbit coupling is left out, which can move the gradients at and beside Pt. In our tests it moved some heavy elements' by next to nothing, and Bi's in Bi₂Se₃ by over half.", "We haven't compared a gradient at Pt with measurement, so the known error doesn't cover it."], "caution": "Some of these results are doubtful; see the notes after them.", "values": {"sites": {"Sr": {"Vzz_1e21_V_per_m2": -7.97, "asymmetry": 0.91, "isotope": "87Sr", "quadrupole_coupling_size_MHz": 58.8, "highest_NQR_line_MHz": 9.1}, "Pt": {"Vzz_1e21_V_per_m2": -26.4, "asymmetry": 0.86, "Vzz_axis": "at 36° to its shortest bond (to Al)"}, "Al": {"Vzz_1e21_V_per_m2": -2.38, "asymmetry": 0.7, "isotope": "27Al", "quadrupole_coupling_size_MHz": 8.42, "highest_NQR_line_MHz": 2.34}}}, "structure": {"cell": {"a": 10.242, "b": 15.69, "c": 5.997}, "sites": [["Sr", "16b", 0.082, 0.2006, 0], ["Pt", "16b", 0.0906, 0.1281, 0.494], ["Al", "8a", 0, 0, 0.286]], "relaxed_in": "r²SCAN", "starting_structure": "a guess, made by putting other elements into another crystal's structure, and relaxing or resizing it with learned potentials"}, "ground_state": {"method": "r²SCAN", "program": "dft", "energy_above_hull_meV_per_atom": 15, "magnetic_order": "none"}, "notes_on_the_results": {"notes": ["By Löwdin's projections in the DFT code, Pt's d orbitals hold 9.12 electrons, and dxy + dx²−y² − (dxz + dyz)/2 − dz² is +0.13, with z along the axis of Vzz. These counts move charge from anions to cations, so they compare only between sites with like neighbours, and to about 0.03 electron. A positive imbalance makes Vzz more positive, but uneven p orbitals, which aren't counted, often outweigh it.", "The gradient at Pt is what is left of large parts that cancel.", "At Sr and Al, a coarser mesh of k-points may change the gradient by up to a quarter, or by 0.04 × 10²¹ V/m² where it is small.", "Where the asymmetry is near 1, Vzz's sign and axis say little.", "The remaining notes are on the crystal's structure and ground state.", "The crystal lies 15 meV per atom above another structure of this formula, one built by analogy with a form of Sr₂Pt₂In, in space group C2/c."]}, "run_times": {"this_property": ["r²SCAN single point with electric field gradients (10 atoms, 1,728 k-points): 3.0 min on 4 vCPUs (Intel Xeon).", "r²SCAN single point with electric field gradients on a coarser k-mesh as a check (10 atoms, 768 k-points): 1.8 min on 4 vCPUs (Intel Xeon).", "r²SCAN single point (10 atoms, 448 k-points): 21 s on 16 vCPUs (Intel Xeon).", "Together these used 25 vCPU-minutes."]}}